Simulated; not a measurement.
{"formula": "Fe2O3", "space_group": "Cmcm", "property": "magnetocrystalline anisotropy and orbital moments", "method": {"name": "r²SCAN with spin–orbit coupling, in the projected form, by second variation, without the spins' canting", "program": "dft", "known_error": "On insulators with first-row d³ or high-spin d⁵ ions in our tests, it missed the measured anisotropy by up to 0.35 meV per magnetic atom. On eight of those in the DFT code, second variation missed by up to 0.13 meV, which was half of that crystal's measured value, and gave the wrong sign for one with a tiny anisotropy. r²SCAN has no unique form for spins that can tilt. On 60 random magnets with small cells, in the DFT code but with older PAW data and coarser k-meshes, the spin–orbit part in its multicollinear form, which we trust less, differed from the projected form's by a median of 21%, and had the other sign for 6."}, "notes": ["The anisotropy is for 0 K, and includes the dipolar energy. We haven't tested the orbital moments against measurements.", "The remaining notes are on the crystal's structure and ground state.", "In our tests on oxides, the gap in r²SCAN with a U missed measured ones by 0.5 eV on average, and was about as often too wide as too narrow.", "r²SCAN+U can choose the wrong magnetic order, or give one to a crystal that really has none."], "caution": "Some of these results are doubtful; see the notes after them.", "structure": {"cell": {"a": 2.816, "b": 9.438, "c": 7.19}, "sites": [["Fe", "4a", 0, 0, 0], ["Fe", "4c", 0, 0.2461, 0.25], ["O", "4c", 0, 0.8963, 0.25], ["O", "8f", 0, 0.3616, 0.5761]], "relaxed_in": "r²SCAN+U (U = 2.5 eV on Fe)", "starting_structure": "a calculated one from the Materials Project"}, "values": {"anisotropy_constant_MJ_per_m3": 1.0, "anisotropy_energy_meV_per_magnetic_atom": 0.15, "easy_axis": "a", "hard_axis": "b", "direction_is_clear_of_the_known_error": false, "orbital_moments_μB": {"spins along a": {"Fe1": 0.016, "Fe2": 0.021, "O1": 0.0}, "spins along c": {"Fe1": 0.016, "Fe2": 0.019, "O1": 0.002}}}, "measured": ["Measured on Fe2O3 (γ (maghemite)): magnetic anisotropy constant -0.00464 MJ/m³ (298 K).", "Measured on Fe2O3 (γ): magnetic anisotropy constant -0.0046 MJ/m³ (298 K).", "Measured on Fe2O3 (γ, Fd-3m): magnetic anisotropy constant -0.00464 MJ/m³ (powder, acicular recording particles)."], "ground_state": {"method": "r²SCAN+U", "program": "dft", "energy_above_hull_meV_per_atom": 176, "magnetic_order": "ferrimagnetic"}, "notes_on_the_results": {"notes": ["In the calculated order, spins are parallel out to 2.82 Å, and opposed in all of the Fe1–Fe2 pairs at 2.94 Å and in all at 3.31 Å. An element's sites are numbered as they come in the structure. The real crystal's pattern can be another.", "Spin–orbit coupling is added to the collinear state by second variation. In r²SCAN the spin moments within atomic spheres are Fe1 3.79, Fe2 −3.78, O1 −0.07, O2 0.03 μB. This calculation leaves out the U, so its moments and gap differ from the ground state's. Without spin–orbit coupling, and on a rough k-mesh, the gap is about 0.6 eV.", "The easiest direction comes out as a. Spins along c cost 0.150 meV per magnetic atom more, and along b, the hardest, 0.163. The barrier between the first two is K = 1.00 MJ/m³. In our tests on insulators semilocal functionals have missed by as much as this K, so which direction is easiest is in some doubt.", "In meV per magnetic atom, the energy along c less that along a is made of +0.047 from spin–orbit coupling in second variation and +0.102 from the dipolar fields between the atoms (without a sample's shape). Half the change in each element's spin–orbit energy is Fe +0.064, O −0.015. That splits what two elements cause together equally between them, and would add up to the first part if second order were exact.", "Orbital moments are means over a site's atoms, projected on orthogonalised (Löwdin) atomic orbitals, in second variation, and positive where parallel to the atom's spin.", "The dipolar part is summed over the spin density of the run without spin–orbit coupling. It leaves out each atom's field on itself, taking an atom to be all the points that lie nearest to it. With touching spheres as the atoms, it would be +0.094 meV per magnetic atom, in place of +0.102.", "In its projected form, r²SCAN sees the spin density only along the direction that is being tested, so a tilt of the spins away from that direction has no exchange field. Symmetry lets the spins cant when they lie along some of these directions. The projected form leaves out the energy of that canting, which can exceed the whole anisotropy, and reverse its sign. Second variation in the multicollinear form, which includes canting but can also give an ion a false anisotropy, above all one of spin ½, would make the whole energy along c less that along a +0.256 meV per magnetic atom, in place of +0.150.", "The finest k-mesh has 1,536 points, with a smearing of 0.05 eV. The directions are compared by their free energies at that smearing. The PAW data and the cutoff, of 594 eV, are the defaults of the DFT code.", "The remaining notes are on the crystal's structure and ground state.", "The crystal lies 176 meV per atom above another structure of this formula, a measured one (COD 2101167) in space group R-3c.", "Its opposed Fe moments are equal, as in an antiferromagnet, and it counts as ferrimagnetic only because no symmetry relates their sites."]}, "run_times": {"this_property": ["r²SCAN single point, 2 runs (10 atoms, spin-polarised): 7 s (96 k-points) and 8 s (192 k-points) on 4 vCPUs (Intel Xeon).", "NumPy and SciPy, dipolar sum over the spin density: 4 s on 4 vCPUs (Intel Xeon).", "r²SCAN single point with force-theorem magnetic anisotropy, continued from the converged state, 3 runs (10 atoms, 192 k-points, spin-polarised): from 32 s to 2.0 min (1,536-point k-mesh for the non-self-consistent bands) on 4 vCPUs (Intel Xeon), summing to 4.2 min.", "Together these used 18 vCPU-minutes."]}}